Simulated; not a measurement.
{"material": "amorphous Si₉₂Ca₈ oxynitride with 28% N", "nominal_atomic_percent": {"Ca": 2.98, "N": 17.57, "O": 45.18, "Si": 34.27}, "how_its_cells_were_made": "The learned potential PET-MAD-S 1.6 cooled 6 melts of about 102 atoms (starting temperature 4000 to 4300 K) at 88 to 95 K/ps, with its pressure corrected to DFT's, to 45% of their starting temperature, and then to 300 K in a few ps. VASP, in r²SCAN+rVV10 without spin, then relaxed each glass's atoms and volume at 0 K. Springs kept the hot anions from pairing. So fast a quench leaves more disorder than a real glass has, and the composition may really crystallise or unmix.", "cell": "Number 5 of 6. One cell's values scatter about the glass's.", "atoms_in_the_cell": {"Ca": 3, "N": 18, "O": 46, "Si": 35}, "structure": {"method": "A learned potential's quench, last relaxed in r²SCAN+rVV10 by our DFT code.", "cubic_cell_side_angstrom": 11.045, "positions_angstrom": {"Ca": [[9.61, 1.48, 7.22], [7.3, 8.8, 8.63], [5.63, 1.88, 0.7]], "N": [[8.52, 5.38, 8.46], [10.02, 2.14, 0.06], [6.87, 8.77, 6.34], [5.77, 4.6, 8.72], [6.0, 0.09, 7.46], [4.33, 4.55, 6.24], [1.83, 10.25, 0.24], [1.16, 3.07, 0.41], [7.87, 7.44, 3.93], [6.06, 4.1, 0.48], [6.28, 6.68, 1.59], [6.26, 6.04, 6.1], [2.29, 8.42, 8.63], [7.0, 9.34, 1.56], [8.11, 3.36, 9.89], [0.07, 2.74, 8.52], [2.5, 8.45, 4.09], [8.99, 6.9, 6.09]], "O": [[4.72, 10.17, 5.17], [2.03, 3.91, 7.08], [9.0, 3.8, 4.6], [0.88, 10.59, 4.76], [2.1, 6.04, 2.92], [8.39, 5.68, 0.3], [7.79, 0.77, 0.53], [8.17, 0.92, 9.04], [2.59, 3.87, 4.35], [0.35, 0.69, 1.81], [2.68, 10.81, 2.82], [9.51, 1.31, 4.74], [8.75, 10.82, 2.84], [3.89, 7.98, 6.16], [4.58, 5.43, 3.69], [10.01, 10.55, 6.85], [0.66, 8.66, 6.5], [4.8, 9.12, 8.33], [0.49, 9.9, 9.05], [3.25, 1.61, 0.99], [0.56, 9.28, 2.42], [10.56, 4.74, 10.24], [3.35, 10.92, 9.27], [3.34, 3.99, 1.82], [9.78, 9.98, 0.62], [6.5, 7.39, 10.01], [7.26, 2.72, 7.46], [6.0, 10.19, 10.13], [7.15, 0.16, 5.02], [4.66, 10.79, 1.18], [10.82, 5.16, 7.08], [10.46, 7.42, 8.41], [4.58, 8.41, 0.5], [4.17, 6.54, 8.14], [5.3, 8.2, 3.65], [6.34, 3.75, 4.57], [4.34, 5.97, 10.72], [7.57, 2.03, 3.17], [10.99, 6.93, 4.1], [3.7, 3.5, 10.32], [2.05, 6.09, 5.53], [9.82, 9.12, 4.66], [0.05, 2.9, 5.8], [10.81, 2.87, 2.91], [5.53, 1.44, 9.4], [7.81, 4.58, 2.5]], "Si": [[0.29, 10.24, 1.15], [6.7, 1.38, 8.27], [3.73, 8.04, 7.78], [0.62, 8.51, 8.11], [10.24, 2.76, 4.44], [2.08, 9.9, 9.59], [8.97, 4.89, 10.09], [8.34, 10.42, 1.34], [9.69, 6.23, 7.48], [0.03, 3.18, 10.12], [2.8, 3.13, 0.57], [5.14, 5.51, 7.4], [0.03, 2.21, 1.41], [6.18, 10.23, 5.96], [5.45, 7.08, 0.1], [8.19, 0.74, 3.98], [8.53, 1.79, 10.44], [7.33, 7.33, 5.67], [7.08, 5.22, 1.21], [4.96, 10.71, 8.87], [9.53, 7.53, 4.57], [2.72, 4.61, 5.82], [1.6, 6.93, 4.2], [0.46, 3.7, 7.23], [7.66, 3.58, 3.7], [5.42, 4.98, 5.02], [5.61, 9.63, 0.56], [4.13, 8.69, 4.72], [7.36, 4.05, 8.49], [10.82, 9.82, 5.72], [1.63, 9.81, 3.55], [6.67, 7.89, 2.74], [3.15, 4.84, 3.15], [5.0, 4.54, 10.31], [3.03, 0.02, 1.26]]}}, "density": {"method": "The volume that VASP's r²SCAN+rVV10 gave after the learned potential's quench.", "known_error": "It was 4% from the measured density (root mean square) in 45 oxide glasses and dense films.", "g_per_cm3": 2.58}, "thermal_conductivity": {"method": "Calculated by the harmonic theory of Allen and Feldman, in r²SCAN+rVV10 without spin, by our plane-wave PAW DFT code. That relaxed the cell's atoms again at its volume, to 0.003 eV/Å, and found its force constants by perturbation theory, at 500 eV and Γ. They were interpolated to 4×4×4 wavevectors, with the long-ranged forces of the Born charges. A mode's diffusivity sums its couplings to the others by the heat flux, and we gave that sum's delta function a Gaussian's standard deviation of 1.6 meV, which is four spacings of the lower half of the modes. The modes have Bose–Einstein statistics, and the structure is frozen at every temperature. Anharmonicity, the long free paths of sound waves, any electrons' heat and a film's interfaces are left out.", "known_error": "It usually reads low, and it failed its check on films. For about 55 bulk oxide glasses at room temperature, it gave a median 0.8 of the measured value, and 0.65 to 1.1 for eight in ten. About a quarter of those were measured as diffusivities, which we multiplied by our own heat capacities. For 19 oxide and nitride films the median was 0.8 too, but that range was 0.5 to 1.6, and it predicted the changes between one laboratory's films no better than assuming none. In–Zn and In–Ga–Zn oxides read 0.45 to 0.75, and no oxide of Hf or Zr could be checked. Other temperatures are nearly unchecked, and the cold values can be much lower still, as Si₃N₄'s was at 100 K.", "at_300_k_w_per_m_k": 0.992, "along_x_y_and_z_at_300_k_w_per_m_k": [1.04, 0.894, 1.04], "by_temperature_w_per_m_k": {"100 K": 0.421, "150 K": 0.632, "200 K": 0.788, "250 K": 0.904, "300 K": 0.992, "400 K": 1.11, "500 K": 1.19, "600 K": 1.23}}, "dielectric_response": {"method": "Perturbation theory in r²SCAN+rVV10 by our DFT code, on a shifted 2×2×2 mesh, with the ions' part from the harmonic modes at Γ. One soft mode can dominate that part in a cell.", "known_error": "These weren't themselves checked against measurements. In 356 oxide cells both constants were a median 2% above those of a method in VASP, whose static constant erred by about 25% against measured oxides. That one was 1.6 to 1.8 times too high for five of nine films with much La or Zr, and only 0.4 to 0.6 of the four highest measured constants, those of Nb₂O₅, SrTa₂O₆, LaLuO₃ and a bismuth borate.", "electronic_dielectric_constant": 2.71, "static_dielectric_constant": 5.63, "mean_born_charges_e": {"Ca": 2.37, "N": -2.11, "O": -1.75, "Si": 3.18}}, "run_times": ["r²SCAN+rVV10 relaxation, perturbation theory with a field and Allen–Feldman sums in our DFT code (102 atoms): 394 s on 16 vCPUs (AMD EPYC)."]}